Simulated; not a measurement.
{"formula": "HfAu2", "space_group": "I4/mmm", "property": "relaxed structure and ground state", "method": {"name": "vdW-DF3-opt2", "program": "VASP 6.6.1", "in_general": "The crystal is relaxed with density functional theory in VASP, a plane-wave PAW code, using vdW-DF3-opt2, a nonlocal van der Waals functional, with spin. DFT starts from a learned potential's guess (PET-MAD or PET-OMat) where that lies near the starting structure, and from the starting structure too where the guess goes far. A few collinear magnetic orders are tried wherever a moment survives, and the relaxation keeps the starting symmetry unless such an order lowers it. All this is at 0 K, for perfectly ordered crystals, without zero-point energy, spin–orbit coupling or a Hubbard U. VASP gives the energies, forces and stresses, and our own optimiser moves the atoms and the cell, with the stress corrected for the finite cutoff."}, "structure": {"cell": {"a": 3.545, "c": 8.716}, "sites": [["Hf", "2a", 0, 0, 0], ["Au", "4e", 0, 0, 0.3329]], "relaxed_in": "vdW-DF3-opt2", "starting_structure": "a calculated one from the Materials Project", "before_relaxation": {"space_group": "I4/mmm", "cell": {"a": 3.546, "c": 8.713}, "sites": [["Hf", "2a", 0, 0, 0], ["Au", "4e", 0, 0, 0.3326]]}}, "values": {"volume_Å3_per_atom": 18.26, "density_g_per_cm3": 17.35, "formation_energy_eV_per_atom": -0.603, "band_gap_eV": 0.0, "magnetic_order": "none"}, "notes_on_the_results": {"notes": ["Relaxed HfAu₂: space group I4/mmm, 3 atoms in the primitive cell, 18.26 Å³ per atom, 17.35 g/cm³", "Neighbours: Hf has 10 Au at 2.90 Å and 4 Hf at 3.55 Å. Au has 5 Au (4 at 2.89 and 1 at 2.91 Å) and 5 Hf at 2.90 Å.", "Formation energy: −0.603 eV per atom, from hcp Hf (space group P6_3/mmc) and fcc Au (space group Fm-3m).", "Magnetism: no moments. No lower state came from starting with parallel spins.", "Band gap (vdW-DF3-opt2): none, so it is a metal. The density of states at the Fermi level, averaged over about 0.1 eV, is 0.55 per eV per atom."]}, "run_times": {"this_calculation": ["VASP, vdW-DF3-opt2 single point, 3 runs (3 atoms, light settings): from 29 s (75 k-points, spin-polarised) to 49 s (512 k-points, spin-polarised) on 16 vCPUs, summing to 1.8 min.", "The learned potential PET-OMat, finite-difference Hessian to precondition DFT's relaxation, 2 runs (3 atoms): 9 to 11 s each on 4 vCPUs (Intel Xeon).", "VASP, vdW-DF3-opt2 relaxation, 2 runs (3 atoms, 3 steps): 65 s (400 k-points) and 2.5 min (1,944 k-points) on 16 vCPUs.", "VASP, vdW-DF3-opt2 single point with band energies (3 atoms, 864 k-points, bands at 184 k-points): 58 s on 16 vCPUs (AMD EPYC).", "Together these used 1.7 vCPU-hours."]}}